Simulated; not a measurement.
{"formula": "PdAg14Au", "space_group": "Amm2", "property": "Mössbauer parameters", "of": {"nucleus": "197Au"}, "method": {"name": "r²SCAN", "program": "dft", "known_error": "Those of linear gold(I) were 11 to 38% too small, and those of square-planar gold(III) up to 1.9 mm/s off, most of all where the measured one is near zero."}, "notes": ["Spin–orbit coupling is left out, which can move the gradients at and beside Au. In our tests it moved some heavy elements' by next to nothing, and Bi's in Bi₂Se₃ by over half."], "values": {"sites": {"Au": {"isomer_shift_mm_per_s": null, "quadrupole_splitting_mm_per_s": -0.85, "Vzz_1e21_V_per_m2": -7.99, "asymmetry": 0.01, "Vzz_axis": "along b (towards a neighbouring Pd)"}}}, "structure": {"cell": {"a": 9.463, "b": 5.791, "c": 10.004}, "sites": [["Pd", "2a", 0, 0, 0], ["Ag", "2b", 0.5, 0, 0.1658], ["Ag", "2b", 0.5, 0, 0.6656], ["Ag", "4c", 0.2494, 0, 0.8338], ["Ag", "4c", 0.2504, 0, 0.3329], ["Ag", "4d", 0, 0.2501, 0.2505], ["Ag", "4e", 0.5, 0.2499, 0.4159], ["Ag", "8f", 0.2483, 0.2485, 0.0828], ["Au", "2a", 0, 0, 0.4999]], "relaxed_in": "r²SCAN", "starting_structure": "a calculated one from the Alexandria database"}, "ground_state": {"method": "r²SCAN", "program": "dft", "energy_above_hull_meV_per_atom": 6, "magnetic_order": "none"}, "notes_on_the_results": {"notes": ["The parameters are for atoms at rest. Velocities are for the γ ray of 77.3 keV. The splitting has the sign of eQVzz, for the ground level's tabulated quadrupole moment Q of +547 mb (Stone, IAEA, INDC(NDS)-0833, 2021).", "At Au the isomer shift comes out as +1.34 mm/s.", "At Au, a coarser mesh of k-points changes the quadrupole splitting by 0.10 mm/s.", "By Löwdin's projections in the DFT code, Au's d orbitals hold 9.79 electrons, and dxy + dx²−y² − (dxz + dyz)/2 − dz² is +0.01, with z along the axis of Vzz. These counts move charge from anions to cations, so they compare only between sites with like neighbours, and to about 0.03 electron. A positive imbalance makes Vzz more positive, but uneven p orbitals, which aren't counted, often outweigh it.", "The isomer shift is against a source in Pt, from the density at the nucleus by a straight line that is fitted to the measured shifts of 12 sites. It misses those by nearly a fifth of their range, so the shift isn't given as a value."]}, "run_times": {"this_property": ["r²SCAN single point with electric field gradients (16 atoms, 847 k-points): 48 s on 16 vCPUs (Intel Xeon).", "r²SCAN single point with electric field gradients on a coarser k-mesh as a check (16 atoms, 336 k-points): 2.9 min on 4 vCPUs (Intel Xeon).", "r²SCAN single point (16 atoms, 768 k-points): 2.4 min on 16 vCPUs (Intel Xeon).", "Together these used 63 vCPU-minutes."]}}